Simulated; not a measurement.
{"series": "Adatoms on bare tetragonal W₂N(001), of the β-Mo₂N type", "what_changes": "the adatom", "about": "These values are gathered from the members' own records, and the series may have further members that aren't given here. A pair of members is compared in the methods that have both. The methods disagree on it if two put it in opposite orders, each by more than any stated margin, and it's otherwise too close to tell if one is within that margin. Signs are counted likewise. A percentage is null where the mean size is within the margin. Agreement between methods doesn't show that they're right.", "quantities": [{"quantity": "barrier for hopping, in the easiest direction, in eV", "methods_and_checks": ["Plane-wave PAW in the DFT code. Sites and paths were searched on a learned potential that was corrected to each member's first method, and were converged in every semilocal one, while any hybrid's values are single points. A barrier for hopping is the highest saddle on the lowest route that was found from the adatom's lowest site to a copy of it, less that site's energy. On flat faces, mostly of metals, r²SCAN+rVV10's barriers have a median error of 26% against 87 measurements, which misses our mark of 20%. Only 9 of them weren't on metals."], "members": [{"member": "H", "note": "Its own record lists a doubt.", "rev-vdW-DF2": 0.332, "r²SCAN+rVV10": 0.367, "RPBE": 0.425}, {"member": "C", "note": "Its own record lists a doubt, and the adatom is only metastable on the surface. A rearranged structure has an adsorption energy of -8.15 eV in rev-vdW-DF2.", "rev-vdW-DF2": 1.467, "r²SCAN+rVV10": 1.227, "RPBE": 1.124}, {"member": "N", "note": "Its own record lists a doubt, and the adatom is only metastable on the surface.", "rev-vdW-DF2": 0.742, "r²SCAN+rVV10": 0.674, "RPBE": 0.551}, {"member": "O", "note": "Its own record lists a doubt.", "rev-vdW-DF2": 0.51, "r²SCAN+rVV10": 0.605, "RPBE": 0.682}, {"member": "F", "note": "Its own record lists a doubt.", "rev-vdW-DF2": 0.63, "r²SCAN+rVV10": 0.627, "RPBE": 0.7}, {"member": "Na", "note": "Its own record lists a doubt.", "rev-vdW-DF2": 0.14, "r²SCAN+rVV10": 0.188, "RPBE": 0.134}, {"member": "Mg", "note": "Its own record lists a doubt.", "rev-vdW-DF2": 0.452, "r²SCAN+rVV10": 0.57, "RPBE": 0.424}, {"member": "Al", "note": "Its own record lists a doubt.", "rev-vdW-DF2": 0.96, "r²SCAN+rVV10": 1.094, "RPBE": 0.944}, {"member": "Si", "note": "Its own record lists a doubt.", "rev-vdW-DF2": 1.572, "r²SCAN+rVV10": 1.728, "RPBE": 1.576}, {"member": "P", "note": "Its own record lists a doubt.", "rev-vdW-DF2": 2.169, "r²SCAN+rVV10": 2.309, "RPBE": 2.075}, {"member": "S", "note": "Its own record lists a doubt.", "rev-vdW-DF2": 1.297, "r²SCAN+rVV10": 1.271, "RPBE": 1.14}, {"member": "Cl", "note": "Its own record lists a doubt.", "rev-vdW-DF2": 0.141, "r²SCAN+rVV10": 0.16, "RPBE": 0.192}, {"member": "Ti", "note": "Its own record lists a doubt, and the adatom is only metastable on the surface. A rearranged structure has an adsorption energy of -6.04 eV in rev-vdW-DF2.", "rev-vdW-DF2": 0.8, "r²SCAN+rVV10": 0.973, "RPBE": 0.812}, {"member": "Mn", "note": "Its own record lists a doubt, and the adatom is only metastable on the surface. A rearranged structure has an adsorption energy of -3.89 eV in rev-vdW-DF2.", "rev-vdW-DF2": 0.671, "r²SCAN+rVV10": 0.551, "RPBE": 0.565}, {"member": "Fe", "note": "Its own record lists a doubt, and the adatom is only metastable on the surface. A rearranged structure has an adsorption energy of -4.92 eV in rev-vdW-DF2.", "rev-vdW-DF2": 0.974, "r²SCAN+rVV10": 1.049, "RPBE": 0.915}, {"member": "Co", "note": "Its own record lists a doubt, and the adatom is only metastable on the surface. A rearranged structure has an adsorption energy of -5.18 eV in rev-vdW-DF2.", "rev-vdW-DF2": 1.071, "r²SCAN+rVV10": 0.918, "RPBE": 0.936}, {"member": "Ni", "note": "Its own record lists a doubt, and the adatom is only metastable on the surface. A rearranged structure has an adsorption energy of -4.88 eV in rev-vdW-DF2.", "rev-vdW-DF2": 1.063, "r²SCAN+rVV10": 1.131, "RPBE": 1.037}, {"member": "Cu", "note": "Its own record lists a doubt.", "rev-vdW-DF2": 1.038, "r²SCAN+rVV10": 1.09, "RPBE": 0.861}, {"member": "Zn", "note": "Its own record lists a doubt.", "rev-vdW-DF2": 0.763, "r²SCAN+rVV10": 0.828, "RPBE": 0.602}, {"member": "Ga", "note": "Its own record lists a doubt.", "rev-vdW-DF2": 0.898, "r²SCAN+rVV10": 1.011, "RPBE": 0.84}, {"member": "Ge", "note": "Its own record lists a doubt.", "rev-vdW-DF2": 1.398, "r²SCAN+rVV10": 1.536, "RPBE": 1.382}, {"member": "Y", "note": "Its own record lists a doubt.", "rev-vdW-DF2": 0.723, "r²SCAN+rVV10": 0.958, "RPBE": 0.714}, {"member": "Zr", "note": "Its own record lists a doubt.", "rev-vdW-DF2": 0.94, "r²SCAN+rVV10": 1.087, "RPBE": 0.95}, {"member": "Mo", "note": "Its own record lists a doubt, and the adatom is only metastable on the surface. A rearranged structure has an adsorption energy of -6.27 eV in rev-vdW-DF2.", "rev-vdW-DF2": 0.996, "r²SCAN+rVV10": 0.968, "RPBE": 0.953}, {"member": "Rh", "note": "Its own record lists a doubt, and the adatom is only metastable on the surface.", "rev-vdW-DF2": 1.193, "r²SCAN+rVV10": 1.11, "RPBE": 1.242}, {"member": "In", "note": "Its own record lists a doubt.", "rev-vdW-DF2": 0.653, "r²SCAN+rVV10": 0.732, "RPBE": 0.57}, {"member": "Sn", "note": "Its own record lists a doubt.", "rev-vdW-DF2": 1.191, "r²SCAN+rVV10": 1.314, "RPBE": 1.151}, {"member": "Sb", "note": "Its own record lists a doubt.", "rev-vdW-DF2": 1.732, "r²SCAN+rVV10": 1.834, "RPBE": 1.672}, {"member": "Re", "note": "Its own record lists a doubt, and the adatom is only metastable on the surface. A rearranged structure has an adsorption energy of -7.18 eV in rev-vdW-DF2.", "rev-vdW-DF2": 1.416, "r²SCAN+rVV10": 1.322, "RPBE": 1.319}, {"member": "Os", "note": "Its own record lists a doubt, and the adatom is only metastable on the surface. A rearranged structure has an adsorption energy of -7.85 eV in rev-vdW-DF2.", "rev-vdW-DF2": 1.444, "r²SCAN+rVV10": 1.429, "RPBE": 1.408}, {"member": "Ir", "note": "Its own record lists a doubt, and the adatom is only metastable on the surface. A rearranged structure has an adsorption energy of -7.49 eV in rev-vdW-DF2.", "rev-vdW-DF2": 1.519, "r²SCAN+rVV10": 1.462, "RPBE": 1.519}, {"member": "Pt", "note": "Its own record lists a doubt.", "rev-vdW-DF2": 1.622, "r²SCAN+rVV10": 1.577, "RPBE": 1.48}, {"member": "Au", "note": "Its own record lists a doubt.", "rev-vdW-DF2": 0.834, "r²SCAN+rVV10": 0.842, "RPBE": 0.578}, {"member": "Pb", "note": "Its own record lists a doubt.", "rev-vdW-DF2": 0.976, "r²SCAN+rVV10": 1.058, "RPBE": 0.922}, {"member": "Bi", "note": "Its own record lists a doubt.", "rev-vdW-DF2": 1.504, "r²SCAN+rVV10": 1.576, "RPBE": 1.436}], "agreement": {"margin": 0.02, "all methods": {"on_each_member's_sign": {"agree": 35, "disagree": 0}, "on_each_pair's_order": {"agree": 521, "disagree": 52, "too_close_to_tell": 22}}, "r²SCAN+rVV10 against rev-vdW-DF2": {"on_each_member's_sign": {"agree": 35, "disagree": 0}, "on_each_pair's_order": {"agree": 541, "disagree": 31, "too_close_to_tell": 23}, "mean_difference": 0.0384, "mean_absolute_difference_as_percent_of_the_mean_size": 9.0, "mean_absolute_difference_in_changes_between_members_as_percent_of_their_mean_size": 22.2}, "RPBE against rev-vdW-DF2": {"on_each_member's_sign": {"agree": 35, "disagree": 0}, "on_each_pair's_order": {"agree": 539, "disagree": 29, "too_close_to_tell": 27}, "mean_difference": -0.0571, "mean_absolute_difference_as_percent_of_the_mean_size": 8.2, "mean_absolute_difference_in_changes_between_members_as_percent_of_their_mean_size": 20.8}}}, {"quantity": "adsorption energy, in eV", "methods_and_checks": ["Plane-wave PAW in the DFT code. Sites and paths were searched on a learned potential that was corrected to each member's first method, and were converged in every semilocal one, while any hybrid's values are single points. An adsorption energy is from the clean slab and the free atom, and is negative where the atom binds. Against 26 measured adsorption energies of metal atoms, nearly all on metals, r²SCAN+rVV10's median error is 26% (0.53 eV; always guessing the measured median gives 15%), and it binds too strongly in 21. That misses our mark of 10%."], "members": [{"member": "H", "note": "Its own record lists a doubt.", "rev-vdW-DF2": -3.029, "r²SCAN+rVV10": -3.079, "RPBE": -2.829}, {"member": "B", "note": "Its own record lists a doubt, and the adatom is only metastable on the surface.", "rev-vdW-DF2": -6.987, "r²SCAN+rVV10": -7.27, "RPBE": -6.583}, {"member": "C", "note": "Its own record lists a doubt, and the adatom is only metastable on the surface. A rearranged structure has an adsorption energy of -8.15 eV in rev-vdW-DF2.", "rev-vdW-DF2": -7.937, "r²SCAN+rVV10": -7.879, "RPBE": -7.393}, {"member": "N", "note": "Its own record lists a doubt, and the adatom is only metastable on the surface.", "rev-vdW-DF2": -6.087, "r²SCAN+rVV10": -5.871, "RPBE": -5.548}, {"member": "O", "note": "Its own record lists a doubt.", "rev-vdW-DF2": -6.724, "r²SCAN+rVV10": -6.697, "RPBE": -6.26}, {"member": "F", "note": "Its own record lists a doubt.", "rev-vdW-DF2": -5.65, "r²SCAN+rVV10": -5.654, "RPBE": -5.223}, {"member": "Na", "note": "Its own record lists a doubt.", "rev-vdW-DF2": -1.727, "r²SCAN+rVV10": -1.845, "RPBE": -1.411}, {"member": "Mg", "note": "Its own record lists a doubt.", "rev-vdW-DF2": -1.822, "r²SCAN+rVV10": -2.21, "RPBE": -1.431}, {"member": "Al", "note": "Its own record lists a doubt.", "rev-vdW-DF2": -4.098, "r²SCAN+rVV10": -4.506, "RPBE": -3.631}, {"member": "Si", "note": "Its own record lists a doubt.", "rev-vdW-DF2": -5.857, "r²SCAN+rVV10": -6.215, "RPBE": -5.332}, {"member": "P", "note": "Its own record lists a doubt.", "rev-vdW-DF2": -5.957, "r²SCAN+rVV10": -6.125, "RPBE": -5.366}, {"member": "S", "note": "Its own record lists a doubt.", "rev-vdW-DF2": -6.054, "r²SCAN+rVV10": -6.223, "RPBE": -5.407}, {"member": "Cl", "note": "Its own record lists a doubt.", "rev-vdW-DF2": -4.218, "r²SCAN+rVV10": -4.463, "RPBE": -3.8}, {"member": "Ti", "note": "Its own record lists a doubt, and the adatom is only metastable on the surface. A rearranged structure has an adsorption energy of -6.04 eV in rev-vdW-DF2.", "rev-vdW-DF2": -5.102, "r²SCAN+rVV10": -4.745, "RPBE": -4.369}, {"member": "V", "note": "Its own record lists a doubt, and the adatom is only metastable on the surface. A rearranged structure has an adsorption energy of -5.66 eV in rev-vdW-DF2.", "rev-vdW-DF2": -4.421, "r²SCAN+rVV10": -3.838, "RPBE": -3.544}, {"member": "Cr", "note": "Its own record lists a doubt, and the adatom is only metastable on the surface. A rearranged structure has an adsorption energy of -3.93 eV in rev-vdW-DF2.", "rev-vdW-DF2": -2.965, "r²SCAN+rVV10": -2.822, "RPBE": -2.34}, {"member": "Mn", "note": "Its own record lists a doubt, and the adatom is only metastable on the surface. A rearranged structure has an adsorption energy of -3.89 eV in rev-vdW-DF2.", "rev-vdW-DF2": -3.255, "r²SCAN+rVV10": -3.255, "RPBE": -2.658}, {"member": "Fe", "note": "Its own record lists a doubt, and the adatom is only metastable on the surface. A rearranged structure has an adsorption energy of -4.92 eV in rev-vdW-DF2.", "rev-vdW-DF2": -4.285, "r²SCAN+rVV10": -4.295, "RPBE": -3.548}, {"member": "Co", "note": "Its own record lists a doubt, and the adatom is only metastable on the surface. A rearranged structure has an adsorption energy of -5.18 eV in rev-vdW-DF2.", "rev-vdW-DF2": -4.502, "r²SCAN+rVV10": -4.175, "RPBE": -3.621}, {"member": "Ni", "note": "Its own record lists a doubt, and the adatom is only metastable on the surface. A rearranged structure has an adsorption energy of -4.88 eV in rev-vdW-DF2.", "rev-vdW-DF2": -4.703, "r²SCAN+rVV10": -4.498, "RPBE": -3.911}, {"member": "Cu", "note": "Its own record lists a doubt.", "rev-vdW-DF2": -3.522, "r²SCAN+rVV10": -3.898, "RPBE": -2.905}, {"member": "Zn", "note": "Its own record lists a doubt.", "rev-vdW-DF2": -1.589, "r²SCAN+rVV10": -2.108, "RPBE": -1.073}, {"member": "Ga", "note": "Its own record lists a doubt.", "rev-vdW-DF2": -3.689, "r²SCAN+rVV10": -4.134, "RPBE": -3.09}, {"member": "Ge", "note": "Its own record lists a doubt.", "rev-vdW-DF2": -5.259, "r²SCAN+rVV10": -5.623, "RPBE": -4.608}, {"member": "Y", "note": "Its own record lists a doubt.", "rev-vdW-DF2": -4.963, "r²SCAN+rVV10": -5.252, "RPBE": -4.218}, {"member": "Zr", "note": "Its own record lists a doubt.", "rev-vdW-DF2": -6.257, "r²SCAN+rVV10": -6.043, "RPBE": -5.398}, {"member": "Mo", "note": "Its own record lists a doubt, and the adatom is only metastable on the surface. A rearranged structure has an adsorption energy of -6.27 eV in rev-vdW-DF2.", "rev-vdW-DF2": -4.952, "r²SCAN+rVV10": -4.172, "RPBE": -3.818}, {"member": "Ru", "note": "Its own record lists a doubt, and the adatom is only metastable on the surface. A rearranged structure has an adsorption energy of -6.76 eV in rev-vdW-DF2.", "rev-vdW-DF2": -6.153, "r²SCAN+rVV10": -5.659, "RPBE": -5.115}, {"member": "Rh", "note": "Its own record lists a doubt, and the adatom is only metastable on the surface.", "rev-vdW-DF2": -6.084, "r²SCAN+rVV10": -5.7, "RPBE": -5.12}, {"member": "Pd", "note": "Its own record lists a doubt.", "rev-vdW-DF2": -4.521, "r²SCAN+rVV10": -4.803, "RPBE": -3.702}, {"member": "In", "note": "Its own record lists a doubt.", "rev-vdW-DF2": -3.186, "r²SCAN+rVV10": -3.508, "RPBE": -2.499}, {"member": "Sn", "note": "Its own record lists a doubt.", "rev-vdW-DF2": -4.65, "r²SCAN+rVV10": -4.942, "RPBE": -3.923}, {"member": "Sb", "note": "Its own record lists a doubt.", "rev-vdW-DF2": -4.974, "r²SCAN+rVV10": -5.112, "RPBE": -4.188}, {"member": "Hf", "note": "Its own record lists a doubt, and the adatom is only metastable on the surface. A rearranged structure has an adsorption energy of -6.94 eV in rev-vdW-DF2.", "rev-vdW-DF2": -6.075, "r²SCAN+rVV10": -6.351, "RPBE": -5.283}, {"member": "Ta", "note": "Its own record lists a doubt, and the adatom is only metastable on the surface. A rearranged structure has an adsorption energy of -8.05 eV in rev-vdW-DF2.", "rev-vdW-DF2": -6.745, "r²SCAN+rVV10": -6.721, "RPBE": -5.786}, {"member": "W", "note": "Its own record lists a doubt, and the adatom is only metastable on the surface. A rearranged structure has an adsorption energy of -7.76 eV in rev-vdW-DF2.", "rev-vdW-DF2": -6.369, "r²SCAN+rVV10": -5.8, "RPBE": -5.162}, {"member": "Re", "note": "Its own record lists a doubt, and the adatom is only metastable on the surface. A rearranged structure has an adsorption energy of -7.18 eV in rev-vdW-DF2.", "rev-vdW-DF2": -5.949, "r²SCAN+rVV10": -5.744, "RPBE": -4.887}, {"member": "Os", "note": "Its own record lists a doubt, and the adatom is only metastable on the surface. A rearranged structure has an adsorption energy of -7.85 eV in rev-vdW-DF2.", "rev-vdW-DF2": -7.028, "r²SCAN+rVV10": -6.807, "RPBE": -5.983}, {"member": "Ir", "note": "Its own record lists a doubt, and the adatom is only metastable on the surface. A rearranged structure has an adsorption energy of -7.49 eV in rev-vdW-DF2.", "rev-vdW-DF2": -7.263, "r²SCAN+rVV10": -7.005, "RPBE": -6.211}, {"member": "Pt", "note": "Its own record lists a doubt.", "rev-vdW-DF2": -6.485, "r²SCAN+rVV10": -6.588, "RPBE": -5.542}, {"member": "Au", "note": "Its own record lists a doubt.", "rev-vdW-DF2": -3.934, "r²SCAN+rVV10": -4.223, "RPBE": -3.107}, {"member": "Pb", "note": "Its own record lists a doubt.", "rev-vdW-DF2": -4.197, "r²SCAN+rVV10": -4.348, "RPBE": -3.434}, {"member": "Bi", "note": "Its own record lists a doubt.", "rev-vdW-DF2": -4.6, "r²SCAN+rVV10": -4.582, "RPBE": -3.765}], "agreement": {"margin": 0.02, "all methods": {"on_each_member's_sign": {"agree": 43, "disagree": 0}, "on_each_pair's_order": {"agree": 811, "disagree": 80, "too_close_to_tell": 12}}, "r²SCAN+rVV10 against rev-vdW-DF2": {"on_each_member's_sign": {"agree": 43, "disagree": 0}, "on_each_pair's_order": {"agree": 828, "disagree": 64, "too_close_to_tell": 11}, "mean_difference": -0.0224, "mean_absolute_difference_as_percent_of_the_mean_size": 5.2, "mean_absolute_difference_in_changes_between_members_as_percent_of_their_mean_size": 20.5}, "RPBE against rev-vdW-DF2": {"on_each_member's_sign": {"agree": 43, "disagree": 0}, "on_each_pair's_order": {"agree": 847, "disagree": 40, "too_close_to_tell": 16}, "mean_difference": 0.716, "mean_absolute_difference_as_percent_of_the_mean_size": 14.4, "mean_absolute_difference_in_changes_between_members_as_percent_of_their_mean_size": 15.5}}}, {"quantity": "barrier for hopping, in any other direction, in eV", "methods_and_checks": ["Plane-wave PAW in the DFT code. Sites and paths were searched on a learned potential that was corrected to each member's first method, and were converged in every semilocal one, while any hybrid's values are single points. A barrier for hopping is the highest saddle on the lowest route that was found from the adatom's lowest site to a copy of it, less that site's energy. On flat faces, mostly of metals, r²SCAN+rVV10's barriers have a median error of 26% against 87 measurements, which misses our mark of 20%. Only 9 of them weren't on metals."], "members": [{"member": "N", "note": "Its own record lists a doubt, and the adatom is only metastable on the surface.", "rev-vdW-DF2": 1.12, "r²SCAN+rVV10": 1.115, "RPBE": 0.876}, {"member": "O", "note": "Its own record lists a doubt.", "rev-vdW-DF2": 0.649, "r²SCAN+rVV10": 0.719, "RPBE": 0.687}, {"member": "P", "note": "Its own record lists a doubt.", "rev-vdW-DF2": 2.208, "r²SCAN+rVV10": 2.309, "RPBE": 2.257}, {"member": "S", "note": "Its own record lists a doubt.", "rev-vdW-DF2": 1.643, "r²SCAN+rVV10": 1.663, "RPBE": 1.438}, {"member": "Ni", "note": "Its own record lists a doubt, and the adatom is only metastable on the surface. A rearranged structure has an adsorption energy of -4.88 eV in rev-vdW-DF2.", "rev-vdW-DF2": 1.108, "r²SCAN+rVV10": 1.131, "RPBE": 1.08}, {"member": "Cu", "note": "Its own record lists a doubt.", "rev-vdW-DF2": 1.054, "r²SCAN+rVV10": 1.119, "RPBE": 0.874}, {"member": "Zn", "note": "Its own record lists a doubt.", "rev-vdW-DF2": 0.791, "r²SCAN+rVV10": 0.828, "RPBE": 0.642}, {"member": "Rh", "note": "Its own record lists a doubt, and the adatom is only metastable on the surface.", "rev-vdW-DF2": 1.256, "r²SCAN+rVV10": 1.152, "RPBE": 1.306}, {"member": "Pd", "note": "Its own record lists a doubt.", "rev-vdW-DF2": 1.435, "r²SCAN+rVV10": 1.428, "RPBE": 1.331}, {"member": "Ir", "note": "Its own record lists a doubt, and the adatom is only metastable on the surface. A rearranged structure has an adsorption energy of -7.49 eV in rev-vdW-DF2.", "rev-vdW-DF2": 1.565, "r²SCAN+rVV10": 1.462, "RPBE": 1.632}, {"member": "Pt", "note": "Its own record lists a doubt.", "rev-vdW-DF2": 1.749, "r²SCAN+rVV10": 1.748, "RPBE": 1.616}, {"member": "Au", "note": "Its own record lists a doubt.", "rev-vdW-DF2": 0.862, "r²SCAN+rVV10": 0.849, "RPBE": 0.634}], "agreement": {"margin": 0.02, "all methods": {"on_each_member's_sign": {"agree": 12, "disagree": 0}, "on_each_pair's_order": {"agree": 58, "disagree": 3, "too_close_to_tell": 5}}, "r²SCAN+rVV10 against rev-vdW-DF2": {"on_each_member's_sign": {"agree": 12, "disagree": 0}, "on_each_pair's_order": {"agree": 63, "disagree": 0, "too_close_to_tell": 3}, "mean_difference": 0.00692, "mean_absolute_difference_as_percent_of_the_mean_size": 3.6, "mean_absolute_difference_in_changes_between_members_as_percent_of_their_mean_size": 13.4}, "RPBE against rev-vdW-DF2": {"on_each_member's_sign": {"agree": 12, "disagree": 0}, "on_each_pair's_order": {"agree": 59, "disagree": 3, "too_close_to_tell": 4}, "mean_difference": -0.0889, "mean_absolute_difference_as_percent_of_the_mean_size": 9.6, "mean_absolute_difference_in_changes_between_members_as_percent_of_their_mean_size": 26.3}}}]}